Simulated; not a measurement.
{"material": "amorphous SiO₂/largely crystalline HfO₂ with an oxide layer of Ca", "family": "dipole layers between amorphous silica and largely crystalline hafnia", "design": {"dopant": "Ca", "codopant": null, "share": 50}, "added_cations_1e14_per_cm2": {"Ca": 7.26}, "method": "Learned potentials made this structure. NEP89 quenched the two films, and PET-MAD relaxed them, and then, with every mass set to 25 u, melted the middle of the stack at 5000 K, held it at 3200 K for 4.5 ps, cooled it to 1400 K in 9 ps and then to 100 K, and relaxed it. r²SCAN at 500 eV (PAW, Γ point, dipole correction) then relaxed it for up to 12 steps, towards 0.12 eV/Å. Atoms tagged 0 stayed where the potentials put them, and those tagged 2 moved as one body. The undoped stacks' and crystalline oxides' values were calculated beforehand in the DFT code, with the same PAW files. A threshold shift is the vacuum step of a blank, which is the same stack with a layer of HfO₂, less this stack's.", "check_against_measurements": "This method missed its check: for six elements, differences between mean shifts were 0.32 V off, where 0.25 was allowed and predicting no change gives 0.44. That supports a large change's direction, and not its size. The other quantities are unchecked. No measured shift was compared for Ca.", "limits": "There is no silicon channel, gate metal or fixed charge, and the layer was put at the interface by hand. The potentials have no explicit long-range electrostatics. PET-MAD's energies favour large dipoles more than r²SCAN's do, so it probably exaggerates differences between layers. The slab's free faces can set its gap. The melt's height is fixed by an assumed volume for each oxide, which the added thickness mostly repeats.", "note": "This is one small glass. Its step scatters from glass to glass by 0.6 to 1.2 V, depending on the layer, so only the mean of many is a prediction. A state's shares are as the DFT code divides it among the atoms, and another division would give other shares.", "zero_of_the_shifts": "The blank only adds HfO₂ to HfO₂, which should shift nothing, yet its vacuum step lies 0.26 ± 0.05 V from that of the stack with no layer, for an unknown cause. So the zero of these shifts is unsure by about that much, and those from the blank were mostly more negative than the measured ones.", "threshold_shift_of_all_cells_V": {"mean": -0.842, "standard_error": 0.079, "cells": 128, "mean_from_the_stack_with_no_layer": -0.578}, "r2SCAN": {"vacuum_step_hafnia_less_silica_eV": -1.171, "slab_gap_eV": 3.423, "highest_filled_state_shares": {"Si": 0.0, "O": 0.93, "Hf": 0.04, "Ca": 0.04}, "lowest_empty_state_shares": {"Si": 0.0, "O": 0.39, "Hf": 0.61, "Ca": 0.0}, "threshold_shift_V": -0.222, "largest_force_left_eV_per_angstrom": 0.095, "dopants": {"Ca": {"effective_coordination_number": 4.9, "oxygen_bond_angstrom": 2.341, "share_of_its_oxygens_on_Si": 0.23, "share_of_its_oxygens_on_Hf": 0.77}}, "Si_O_Si_bridges": 46, "oxygens_on_one_Si": 4, "O_O_bonds": 0}, "structure_from_the_learned_potentials": {"cell_angstrom": [10.5, 10.5, 29.0], "elements": "Si O O O O O O O O O Si Si O Si O O O O O Si O O Si Si Si O O Si O O O O O Si Si Si Si O O O Si O Si O O Si O Si O O O O O O O Si Si O O Si O Si Si O O Si O O O O O Si Hf Hf O Hf Hf O O O Hf O Hf O O O O O O O O O O O Hf Hf O O O O O O O O O O O Hf O O O Hf O Hf Hf O Hf O O Hf O Hf Hf O O Hf O O Hf O O Hf Hf O Hf O O O Hf O Hf O O Hf O Ca Ca O Ca O Ca O O O Ca Ca Ca O O Ca", "tags": "0100100000001111101000011001101000111101010101101010101100100110000111101112121222122222222111221122211212211212121112121222111221112121111212211111111111111111", "positions_angstrom": [[1.001, 0.464, 6.475], [0.852, 8.91, 9.978], [0.733, 9.462, 5.848], [10.414, 1.648, 6.134], [1.888, 9.996, 12.036], [9.079, 9.995, 8.812], [3.467, 5.588, 7.687], [7.79, 6.24, 5.487], [2.524, 7.428, 5.862], [0.857, 7.606, 7.8], [3.625, 1.691, 6.939], [9.263, 5.832, 6.07], [8.563, 2.649, 13.357], [4.635, 8.197, 10.859], [6.184, 2.065, 12.676], [7.126, 4.474, 12.213], [7.709, 6.963, 11.694], [1.061, 4.887, 8.037], [0.431, 1.12, 13.31], [0.24, 6.236, 8.43], [2.949, 3.075, 7.426], [9.174, 3.035, 8.167], [0.988, 7.881, 6.198], [8.102, 5.448, 11.378], [2.568, 3.658, 11.354], [4.939, 6.402, 5.539], [7.831, 2.153, 6.109], [1.013, 0.928, 11.866], [0.235, 6.234, 10.023], [4.55, 7.909, 7.619], [4.737, 1.549, 10.586], [6.599, 3.22, 8.167], [0.977, 0.293, 8.081], [2.572, 4.368, 8.3], [7.507, 2.873, 12.181], [0.105, 10.222, 9.338], [0.491, 5.937, 11.59], [7.504, 9.281, 10.715], [10.41, 6.859, 5.477], [7.801, 9.148, 13.374], [3.802, 6.824, 6.654], [7.826, 2.526, 10.572], [9.294, 2.764, 6.543], [8.076, 4.911, 9.829], [5.089, 1.95, 6.271], [7.221, 8.457, 12.071], [2.904, 4.121, 9.842], [7.906, 3.385, 9.144], [1.868, 2.21, 11.345], [3.947, 0.714, 8.172], [4.021, 0.923, 13.266], [9.305, 6.053, 7.694], [10.492, 0.719, 10.607], [6.349, 5.993, 7.649], [1.635, 4.852, 11.954], [4.628, 1.914, 12.182], [7.565, 9.588, 9.143], [6.233, 4.165, 5.712], [3.109, 7.775, 11.166], [6.339, 5.727, 6.042], [6.504, 0.295, 8.917], [4.949, 0.463, 9.413], [1.673, 8.552, 11.335], [2.498, 0.951, 6.027], [7.126, 8.416, 8.124], [6.422, 2.822, 6.58], [9.533, 4.225, 5.818], [9.584, 5.322, 12.114], [5.481, 7.164, 9.919], [3.93, 3.418, 12.204], [4.504, 9.565, 10.056], [5.906, 7.376, 8.354], [1.744, 3.156, 19.405], [8.918, 2.828, 19.31], [8.916, 3.988, 17.654], [8.768, 7.008, 23.094], [5.086, 8.103, 19.402], [1.764, 8.262, 21.51], [3.548, 9.543, 19.869], [1.767, 0.288, 21.704], [3.517, 9.675, 21.993], [5.266, 8.263, 21.512], [7.032, 5.112, 17.791], [0.02, 5.858, 23.517], [3.516, 3.052, 23.465], [8.767, 5.536, 21.708], [0.017, 8.298, 23.466], [5.265, 3.012, 21.508], [7.013, 3.05, 23.464], [7.016, 8.301, 23.469], [3.518, 0.612, 23.518], [3.428, 6.003, 15.682], [5.305, 3.837, 17.652], [6.807, 0.97, 15.788], [3.517, 4.423, 21.993], [0.017, 9.673, 21.996], [0.269, 1.812, 19.093], [7.026, 9.045, 19.727], [0.017, 3.05, 23.462], [7.016, 0.611, 23.523], [1.767, 3.013, 21.508], [8.951, 9.198, 17.624], [0.139, 6.991, 19.508], [3.518, 5.861, 23.52], [3.387, 7.048, 19.51], [8.766, 8.263, 21.512], [5.269, 0.287, 21.704], [10.335, 0.239, 17.868], [3.234, 1.823, 19.064], [5.266, 5.537, 21.705], [7.074, 5.29, 15.858], [7.016, 9.673, 21.998], [1.767, 9.862, 17.898], [1.768, 7.008, 23.092], [5.105, 2.813, 19.352], [5.672, 6.566, 18.18], [6.977, 10.278, 17.378], [8.766, 0.286, 21.709], [5.066, 9.226, 17.718], [5.267, 1.758, 23.092], [6.903, 8.811, 15.964], [8.767, 1.759, 23.093], [5.266, 7.008, 23.094], [7.015, 5.862, 23.518], [3.559, 4.171, 19.888], [3.666, 0.218, 17.916], [8.399, 1.115, 18.408], [0.017, 0.611, 23.519], [1.768, 1.76, 23.091], [1.629, 7.142, 17.534], [10.471, 9.505, 19.85], [1.776, 8.249, 19.312], [7.015, 4.424, 21.993], [10.431, 4.238, 19.884], [0.018, 4.424, 21.992], [3.488, 8.742, 15.262], [7.032, 3.83, 19.699], [8.454, 6.474, 18.389], [8.904, 8.163, 19.402], [1.77, 5.538, 21.702], [10.477, 5.622, 17.943], [3.513, 8.302, 23.463], [8.766, 3.012, 21.51], [2.031, 7.443, 15.589], [5.539, 8.392, 12.23], [8.979, 0.627, 14.289], [8.997, 7.926, 15.513], [1.54, 4.323, 17.839], [5.409, 9.989, 14.408], [0.561, 8.67, 15.003], [1.909, 0.127, 14.802], [10.384, 0.89, 16.085], [0.851, 7.409, 12.198], [3.666, 1.071, 16.172], [5.323, 7.22, 15.914], [8.969, 4.235, 15.103], [5.231, 2.57, 15.709], [5.611, 1.107, 18.442], [10.182, 5.966, 15.996], [3.495, 5.479, 17.875]]}, "structure_after_r2SCAN": {"cell_angstrom": [10.5, 10.5, 29.0], "elements": "Si O O O O O O O O O Si Si O Si O O O O O Si O O Si Si Si O O Si O O O O O Si Si Si Si O O O Si O Si O O Si O Si O O O O O O O Si Si O O Si O Si Si O O Si O O O O O Si Hf Hf O Hf Hf O O O Hf O Hf O O O O O O O O O O O Hf Hf O O O O O O O O O O O Hf O O O Hf O Hf Hf O Hf O O Hf O Hf Hf O O Hf O O Hf O O Hf Hf O Hf O O O Hf O Hf O O Hf O Ca Ca O Ca O Ca O O O Ca Ca Ca O O Ca", "tags": "0100100000001111101000011001101000111101010101101010101100100110000111101112121222122222222111221122211212211212121112121222111221112121111212211111111111111111", "positions_angstrom": [[1.001, 0.464, 6.475], [0.814, 8.902, 9.978], [0.733, 9.462, 5.848], [10.414, 1.648, 6.134], [1.921, 9.999, 11.992], [9.079, 9.995, 8.812], [3.467, 5.588, 7.687], [7.79, 6.24, 5.487], [2.524, 7.428, 5.862], [0.857, 7.606, 7.8], [3.625, 1.691, 6.939], [9.263, 5.832, 6.07], [8.58, 2.474, 13.187], [4.615, 8.186, 10.831], [6.159, 2.073, 12.595], [7.176, 4.411, 12.205], [7.609, 6.896, 11.569], [1.061, 4.887, 8.037], [0.279, 0.93, 13.275], [0.24, 6.236, 8.43], [2.949, 3.075, 7.426], [9.174, 3.035, 8.167], [0.988, 7.881, 6.198], [8.105, 5.412, 11.356], [2.541, 3.68, 11.377], [4.939, 6.402, 5.539], [7.831, 2.153, 6.109], [0.987, 0.906, 11.882], [0.225, 6.25, 10.021], [4.55, 7.909, 7.619], [4.703, 1.6, 10.511], [6.599, 3.22, 8.167], [0.977, 0.293, 8.081], [2.572, 4.368, 8.3], [7.5, 2.802, 12.086], [0.102, 10.227, 9.333], [0.479, 5.956, 11.583], [7.47, 9.275, 10.713], [10.41, 6.859, 5.477], [7.914, 8.916, 13.308], [3.802, 6.824, 6.654], [7.805, 2.467, 10.5], [9.294, 2.764, 6.543], [8.1, 4.883, 9.816], [5.089, 1.95, 6.271], [7.191, 8.382, 12.027], [2.849, 4.096, 9.845], [7.906, 3.385, 9.144], [1.825, 2.245, 11.483], [3.947, 0.714, 8.172], [3.996, 1.024, 13.204], [9.305, 6.053, 7.694], [10.527, 0.756, 10.566], [6.349, 5.993, 7.649], [1.628, 4.891, 11.966], [4.618, 1.963, 12.096], [7.565, 9.588, 9.143], [6.233, 4.165, 5.712], [3.086, 7.76, 11.102], [6.339, 5.727, 6.042], [6.504, 0.295, 8.917], [4.952, 0.464, 9.4], [1.668, 8.555, 11.314], [2.498, 0.951, 6.027], [7.126, 8.416, 8.124], [6.422, 2.822, 6.58], [9.533, 4.225, 5.818], [9.573, 5.351, 12.111], [5.455, 7.15, 9.901], [3.95, 3.48, 12.154], [4.51, 9.582, 10.079], [5.906, 7.376, 8.354], [1.329, 2.813, 19.044], [8.501, 2.506, 18.947], [8.522, 3.661, 17.269], [8.349, 6.626, 22.723], [4.685, 7.721, 19.026], [1.345, 7.88, 21.138], [3.127, 9.168, 19.516], [1.348, -0.094, 21.333], [3.098, 9.292, 21.622], [4.847, 7.88, 21.14], [6.626, 4.774, 17.4], [-0.399, 5.476, 23.146], [3.098, 2.669, 23.093], [8.348, 5.154, 21.337], [-0.402, 7.916, 23.095], [4.846, 2.63, 21.137], [6.594, 2.668, 23.093], [6.597, 7.918, 23.098], [3.099, 0.229, 23.147], [2.992, 5.591, 15.327], [4.926, 3.469, 17.251], [6.394, 0.666, 15.546], [3.098, 4.041, 21.622], [-0.402, 9.291, 21.625], [-0.16, 1.464, 18.835], [6.608, 8.665, 19.368], [-0.402, 2.668, 23.091], [6.597, 0.229, 23.152], [1.348, 2.631, 21.137], [8.502, 8.879, 17.294], [-0.271, 6.638, 19.156], [3.098, 5.478, 23.149], [2.986, 6.682, 19.158], [8.347, 7.88, 21.14], [4.85, -0.095, 21.333], [9.906, -0.105, 17.631], [2.815, 1.516, 18.669], [4.847, 5.155, 21.334], [6.718, 5.049, 15.487], [6.597, 9.291, 21.627], [1.356, 9.523, 17.564], [1.349, 6.626, 22.72], [4.702, 2.484, 18.978], [5.268, 6.204, 17.795], [6.546, 9.928, 17.07], [8.347, -0.096, 21.338], [4.636, 8.868, 17.382], [4.848, 1.376, 22.72], [6.4, 8.476, 15.628], [8.348, 1.376, 22.722], [4.847, 6.626, 22.723], [6.596, 5.479, 23.147], [3.144, 3.828, 19.518], [3.267, -0.15, 17.663], [7.976, 0.784, 18.11], [-0.402, 0.229, 23.147], [1.349, 1.378, 22.72], [1.259, 6.753, 17.206], [10.048, 9.128, 19.492], [1.379, 7.877, 18.949], [6.596, 4.042, 21.622], [10.017, 3.917, 19.506], [-0.401, 4.042, 21.621], [2.969, 8.293, 14.849], [6.621, 3.509, 19.331], [8.069, 6.146, 17.962], [8.48, 7.793, 19.038], [1.35, 5.156, 21.33], [10.104, 5.284, 17.608], [3.094, 7.919, 23.092], [8.347, 2.63, 21.138], [1.514, 6.981, 15.225], [5.507, 8.349, 12.216], [8.714, 0.428, 14.117], [8.536, 7.627, 15.248], [1.131, 3.953, 17.461], [4.756, 9.708, 14.356], [0.105, 8.372, 14.901], [1.404, -0.287, 14.819], [10.022, 0.648, 15.904], [0.855, 7.418, 12.202], [3.344, 0.567, 15.857], [4.906, 6.762, 15.406], [8.68, 4.004, 14.846], [4.763, 2.208, 15.267], [5.195, 0.723, 18.211], [9.938, 5.677, 15.627], [3.096, 5.12, 17.507]]}, "run_times": ["melt and quench of 2 cells with the learned potential PET-MAD, 64 runs (160 atoms): 2,224 to 5,007 s each on 4 vCPUs (AMD EPYC, Intel Xeon).", "r²SCAN relaxation, 128 runs (160 atoms): 94 to 841 s each on 16 vCPUs (AMD EPYC, Intel Xeon).", "HSE06 single point, 4 runs (160 atoms): 440 to 697 s each on 16 vCPUs (AMD EPYC, Intel Xeon)."]}